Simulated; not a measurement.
{"formula": "Ni3In2Sn", "space_group": "P6/mmm", "property": "Bader charges", "method": {"name": "r²SCAN, with Bader's analysis of the density", "program": "our DFT code", "known_error": "In our tests on over 100 crystals, our DFT code's and VASP's mean charges of an element differed by 0.01 e in the median, and by about 0.3 e at most, in perchlorates, where our DFT code's match a calculation with all the electrons."}, "notes": ["A Bader charge is not an oxidation state: in a salt it's usually smaller, and in an alloy it also counts how the atoms share the space.", "Our own script averages the atoms' charges, and gives any maximum of the density on a bond between two like atoms of a non-metal or metalloid to those atoms.", "Electrons between the atoms, as in an electride, count as an atom's unless the density has a maximum there.", "The values leave out spin–orbit coupling."], "values": {"mean_charges_e": {"Ni": -0.36, "In": 0.33, "Sn": 0.42}, "mean_basin_volumes_Å3": {"Ni": 13.4, "In": 19.6, "Sn": 22.5}}, "structure": {"cell": {"a": 5.173, "c": 4.394}, "sites": [["Ni", "3f", 0.5, 0, 0], ["In", "2d", "1/3", "2/3", 0.5], ["Sn", "1a", 0, 0, 0]], "relaxed_in": "r²SCAN", "starting_structure": "a calculated one, made by putting other elements into a structure from the Materials Project or the Crystallography Open Database and relaxing it with the learned potential PET-OMat"}, "ground_state": {"method": "r²SCAN", "program": "our DFT code", "energy_above_hull_meV_per_atom": 21, "magnetic_order": "none"}, "notes_on_the_results": {"notes": ["The remaining notes are on the crystal's structure and ground state.", "Another structure of this formula, one from our own calculations in space group Pmma, lies 21 meV per atom below the crystal."]}, "run_times": {"this_property": ["Our DFT code, r²SCAN single point with Bader charges (6 atoms, 1,100 k-points): 17 s on 4 vCPUs (AMD EPYC)."]}}